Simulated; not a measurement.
{"formula": "HfNi3", "space_group": "R-3m", "property": "optical response and colour of a metal", "method": {"name": "r²SCAN", "program": "dft", "known_error": "In our tests on 21 metals, its reflectance near 633 nm missed the measured one by 4 percentage points in the median, but by 19 to 28 in copper, TiN and AuAl₂, and in an earlier test by 38 in VN."}, "notes": ["The spectrum is that of independent particles, without local fields or spin–orbit coupling. The free electrons' damping isn't calculated, but taken as 0.1 eV. The transitions between bands are smeared by 0.1 eV, and their lifetimes, which would smooth peaks and dips, are left out.", "A reflectance is a flat surface's at normal incidence, and the colour is that of its mirror reflection in daylight. They and ε are means over polarisations. The film is free-standing and has that mean ε, and the sunlight is AM1.5G. The sphere is far smaller than the wavelength, and a value for a range is a mean over photon energy.", "The lowest plasmon is taken as the first energy at which ε₁ rises through zero with an ε₂ under 2, or under 5 if that zero is sharp. The strongest peak of energy loss can lie far higher. Over 8 eV ε₁ often grazes zero, so the plasmon can be many eV wide, and another zero could have counted. Its energy hasn't been tested against measurement."], "structure": {"cell": {"a": 5.235, "c": 19.082}, "sites": [["Hf", "3a", 0, 0, 0], ["Hf", "6c", 0, 0, 0.2185], ["Ni", "9e", 0.5, 0, 0], ["Ni", "18h", 0.1551, 0.8449, 0.5567]], "relaxed_in": "r²SCAN", "starting_structure": "a calculated one from the Materials Project"}, "values": {"unscreened_plasma_energy_of_free_electrons_eV": 2.27, "least_unscreened_plasma_energy_over_polarisations_eV": 2.1, "polarisation_of_plasmon_and_onset": "along c", "lowest_plasmon_eV": 10.45, "interband_onset_eV": null, "reflectance_percent": {"450 nm": 62, "550 nm": 58, "633 nm": 59, "650 nm": 58}, "permittivity_at_633_nm": {"ε1": 10, "ε2": 34}, "interband_ε2": {"0.5 eV": 9.1, "0.75 eV": 25, "1 eV": 28, "1.25 eV": 41, "1.5 eV": 37, "2 eV": 33, "3 eV": 20, "5 eV": 9.3}, "colour_CIELAB": {"L*": 81, "a*": 0, "b*": -3, "C*": 3}, "sunlight_absorbed_by_an_opaque_piece_percent": 41, "daylight_through_a_10_nm_film_percent": 12, "width_of_hyperbolic_range_eV": 0.0, "absorption_of_a_small_sphere_in_water_um2_per_um3": {"400 to 700 nm": 9.0, "700 to 1350 nm": 2.5}, "mean_interband_ε2_from_800_to_2500_nm": 29}, "ground_state": {"method": "r²SCAN", "program": "dft", "energy_above_hull_meV_per_atom": 0, "magnetic_order": "none"}, "notes_on_the_results": {"notes": ["The free electrons' plasma energy is 2.27 eV (2.1 across c and 2.6 along c). The plasmon is given for light polarised along c, where the crystal conducts best. That polarisation's ε₁ first rises through zero at 0.41 eV, but with an ε₂ of 20 that is too damped to count as a plasmon. The lowest zero that is sharp, or has little loss, is the plasmon at 10.45 eV.", "Up to 8 eV, the mean ε₂ of the transitions between bands has a local peak of 41 at 1.3 eV. For light polarised along c, the ε₂ of the transitions between bands is already over 1 at 0.3 eV, the lowest energy that is looked at, so no onset is given. A clear window, in which it stays under 1 just above the plasmon, is looked for only where the plasmon lies under 5 eV.", "The absorption of a small sphere of it in water has no strong, clear peak between 0.5 and 5 eV, but rises to 57 μm² per μm³ by 5 eV. The sphere's plasmon needs ε₁ near −3.5 and a small ε₂.", "From 4.20 eV to 4.42 eV, ε₁ is negative for one polarisation and positive for another, and that is the widest of several such stretches. But to count as hyperbolic it has to be larger in size than ε₂ in both, and no such range is 0.05 eV wide. Within that stretch it comes nearest at 4.32 eV, where ε is −2.4 + 11i across c and 0.66 + 13i along c."]}, "run_times": {"this_property": ["r²SCAN single point with independent-particle optics (12 atoms, 500 k-points, 109 empty bands): 92 min on 4 vCPUs (AMD EPYC)."]}}